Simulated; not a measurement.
{"formula": "Ti6MnSe2", "space_group": "P-62m", "property": "optical response and colour of a metal", "method": {"name": "r²SCAN", "program": "dft", "known_error": "In our tests on 21 metals, its reflectance near 633 nm missed the measured one by 4 percentage points in the median, but by 19 to 28 in copper, TiN and AuAl₂, and in an earlier test by 38 in VN."}, "notes": ["The spectrum is that of independent particles, without local fields or spin–orbit coupling. The free electrons' damping isn't calculated, but taken as 0.1 eV. The transitions between bands are smeared by 0.1 eV, and their lifetimes, which would smooth peaks and dips, are left out.", "A reflectance is a flat surface's at normal incidence, and the colour is that of its mirror reflection in daylight. They and ε are means over polarisations. The film is free-standing and has that mean ε, and the sunlight is AM1.5G. The sphere is far smaller than the wavelength, and a value for a range is a mean over photon energy. The dip is the lowest clear local minimum from 390 to 750 nm, and its place is only rough.", "These are the figures of the magnetic order that is given, and can change much with that order. The plasma energy and colour can be far off if the moments are false.", "The lowest plasmon is taken as the first energy at which ε₁ rises through zero with an ε₂ under 2, or under 5 if that zero is sharp. The strongest peak of energy loss can lie far higher. Over 8 eV ε₁ often grazes zero, so the plasmon can be many eV wide, and another zero could have counted. Its energy hasn't been tested against measurement.", "The remaining notes are on the crystal's structure and ground state.", "r²SCAN can give a metal moments that are too large, or that the real one lacks, and can choose the wrong order."], "structure": {"cell": {"a": 6.926, "c": 3.401}, "sites": [["Ti", "3f", 0.4147, 0, 0], ["Ti", "3g", 0.7521, 0, 0.5], ["Mn", "1a", 0, 0, 0], ["Se", "2d", "1/3", "2/3", 0.5]], "relaxed_in": "r²SCAN", "starting_structure": "a calculated one from the Open Quantum Materials Database"}, "values": {"unscreened_plasma_energy_of_free_electrons_eV": 2.55, "least_unscreened_plasma_energy_over_polarisations_eV": 1.84, "polarisation_of_plasmon_and_onset": "along c", "lowest_plasmon_eV": 10.98, "interband_onset_eV": null, "reflectance_percent": {"450 nm": 50, "550 nm": 55, "633 nm": 60, "650 nm": 60}, "permittivity_at_633_nm": {"ε1": -3.3, "ε2": 26}, "dip_in_reflectance": {"wavelength_nm": 480, "reflectance_percent": 50}, "interband_ε2": {"0.5 eV": 61, "0.75 eV": 60, "1 eV": 38, "1.25 eV": 41, "1.5 eV": 33, "2 eV": 25, "3 eV": 17, "5 eV": 7.8}, "plasmonic_quality_−ε1/ε2_at_633_nm": 0.13, "colour_CIELAB": {"L*": 79, "a*": 3, "b*": 5, "C*": 6}, "sunlight_absorbed_by_an_opaque_piece_percent": 41, "daylight_through_a_10_nm_film_percent": 22, "width_of_hyperbolic_range_eV": 0.0, "absorption_of_a_small_sphere_in_water_um2_per_um3": {"400 to 700 nm": 13, "700 to 1350 nm": 3.9}, "mean_interband_ε2_from_800_to_2500_nm": 46}, "ground_state": {"method": "r²SCAN", "program": "dft", "energy_above_hull_meV_per_atom": 33, "magnetic_order": "ferromagnetic"}, "notes_on_the_results": {"notes": ["The free electrons' plasma energy is 2.55 eV (1.8 across c and 3.6 along c). The plasmon is given for light polarised along c, where the crystal conducts best. That polarisation's ε₁ first rises through zero at 0.53 eV, but with an ε₂ of 68 that is too damped to count as a plasmon. The lowest zero that is sharp, or has little loss, is the plasmon at 10.98 eV.", "For light polarised along c, the ε₂ of the transitions between bands is already over 1 at 0.3 eV, the lowest energy that is looked at, so no onset is given. A clear window, in which it stays under 1 just above the plasmon, is looked for only where the plasmon lies under 5 eV.", "At 633 nm, depending on the polarisation, it reflects 59% across c and 62% along c, a contrast of 3 points.", "The absorption of a small sphere of it in water has no strong, clear peak between 0.5 and 5 eV, but rises to 68 μm² per μm³ by 5 eV. The sphere's plasmon needs ε₁ near −3.5 and a small ε₂.", "From 2.31 eV to 3.23 eV, ε₁ is negative for one polarisation and positive for another, and that is the widest of several such stretches. But to count as hyperbolic it has to be larger in size than ε₂ in both, and no such range is 0.05 eV wide. Within that stretch it comes nearest at 3.00 eV, where ε is 2.7 + 17i across c and −2.9 + 16i along c."]}, "run_times": {"this_property": ["r²SCAN single point with independent-particle optics (9 atoms, 960 k-points, 140 bands, k·p interpolation between the k-points, spin-polarised): 4.6 min on 4 vCPUs (AMD EPYC)."]}}